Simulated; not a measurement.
{"formula": "Ce4IrBr5", "space_group": "C2/m", "property": "Bader charges", "method": {"name": "r²SCAN+U (U = 1 eV on Ce), with Bader's analysis of the density", "program": "our DFT code", "known_error": "In our tests on over 100 crystals, our DFT code's and VASP's mean charges of an element differed by 0.01 e in the median, and by about 0.3 e at most, in perchlorates, where our DFT code's match a calculation with all the electrons."}, "notes": ["Sites are numbered by element in the order of the structure's list, and are given only where an element's atoms differ by 0.05 e or more.", "A Bader charge is not an oxidation state: in a salt it's usually smaller, and in an alloy it also counts how the atoms share the space.", "Our own script averages the atoms' charges, and gives any maximum of the density on a bond between two like atoms of a non-metal or metalloid to those atoms.", "The values leave out spin–orbit coupling.", "The remaining notes are on the crystal's structure and ground state.", "r²SCAN+U can choose the wrong magnetic order, or give one to a crystal that really has none."], "caution": "Some of these results are doubtful; see the notes after them.", "structure": {"cell": {"a": 18.79, "b": 4.333, "c": 8.787, "beta": 105.41}, "sites": [["Ce", "4i", 0.1484, 0, 0.0865], ["Ce", "4i", 0.4983, 0, 0.776], ["Ir", "2a", 0, 0, 0], ["Br", "2c", 0, 0, 0.5], ["Br", "4i", 0.3284, 0, 0.6621], ["Br", "4i", 0.3284, 0, 0.1517]], "relaxed_in": "r²SCAN+U (U = 1 eV on Ce)", "starting_structure": "a calculated one from the Open Quantum Materials Database"}, "values": {"mean_charges_e": null}, "ground_state": {"method": "r²SCAN+U", "program": "our DFT code", "energy_above_hull_meV_per_atom": 5, "magnetic_order": "ferromagnetic", "kind_of_order_is_decided_in_this_method": false}, "notes_on_the_results": {"notes": ["A run for this analysis departs from the ground state's: a moment differs by 2.20 μB. So one of the two isn't converged, or they are in different states. For that reason its figures, which follow, don't count as the crystal's values.", "Bader charges, in e, as each element's mean: Ce +1.57, Ir −2.45 and Br −0.76.", "Where an element's atoms differ, their charges by site are: Br1 −0.81, Br2 −0.73 and Br3 −0.77.", "The atoms' regions have mean volumes, in Å³, of: Ce 23.5, Ir 36.4 and Br 41.1. They leave out 3% of the cell, where the density is under 0.001 electrons per bohr³.", "The remaining notes are on the crystal's structure and ground state.", "The magnetic order is undecided, since the lowest states are too close to rank with confidence.", "The magnetic order is in doubt, since the runs that ranked the orders may have filled the orbitals differently.", "The crystal comes out as a metal with its U, which suits insulators: a U favours moments, and an order of charges or orbitals that would open a gap can be missed.", "The ground state leaves out spin–orbit coupling, which would change its few states at the Fermi level."]}, "run_times": {"this_property": ["Our DFT code, r²SCAN+U single point with Bader charges (10 atoms, 288 k-points, spin-polarised): 35 min on 16 vCPUs (Intel Xeon)."]}}